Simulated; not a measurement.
{"fragment": "I", "formula": "I", "covered_by": "Me-amd*, 4 in the cell, or 2.7 a nm²", "abbreviations": {"Me-amd": "N,N'-dimethylacetamidinate, C4H9N2"}, "face": "CoSi₂(111)", "about": "Part of a network of reactions for the thermal atomic layer deposition of CoSi2 on itself. The slab was cut from the crystal at rev-vdW-DF2's lattice (a = 5.349 Å), and is 10.7 Å thick, with its lowest 50% of atoms held and Si outermost. In rev-vdW-DF2 it had the lowest surface energy of 18 endings of 9 low-index faces that aren't polar, each in its smallest cell, at chemical potentials midway between those of the film's equilibria with its two neighbouring solids. In rev-vdW-DF2's tests of this slab with Cl, CO and an adatom, a finer k-mesh than the energies' moved an energy of adsorption by up to 0.02 eV (1.6%), a wider cell (where the site was the same) by 0.01 eV (1.2%), and more held layers by 0.09 eV (7.5%), where the percentages are of those energies' mean size.", "method": "Plane-wave PAW DFT in our DFT code. rev-vdW-DF2 made the structures and vibrations, from starts that learned potentials proposed, and r²SCAN+rVV10, optB88-vdW and RPBE are single points on those structures. optB88-vdW is close kin to rev-vdW-DF2, so their agreement shows little. RPBE has no dispersion, so it binds large fragments too weakly, to the slab and to each other. A star marks what is adsorbed. Energies are electronic, with no zero-point energy unless they say so. PET-MAD ran with D3 dispersion. The slab is Co48Si96, with its lowest 72 atoms held, in a cell of 1.49 nm² by 27.5 Å, with a dipole correction. Its k-mesh is 2×2 shifted for structures and 3×3 shifted for energies, which are extrapolated from a Gaussian smearing of 0.2 eV. Each energy had a search for lower electronic states. rev-vdW-DF2's also tested for a magnet, and the other methods have spin only where it found one. In a bond or a structure the slab's atoms are marked (s) and the layer's (l), and z is from the slab's highest atom under the layer alone. Atoms count as bonded within 1.22 times the sum of their covalent radii plus 0.1 Å, and hollows of different stacking aren't told apart. Wavenumbers are with the slab held still, so by the reduced mass the stretch of a bond to one of its atoms is too low, by up to about half where that atom is much the lighter. The layer is held still too, so the stretch of a heavy atom's bond to one of its light atoms can be several times too low. The layer's copies are spectators, and whatever the equation names is added to them. Every structure has that same count, which stay whole on the slab but are arranged anew, and its energy is taken against the layer alone, as its own search arranged it, which needn't be the lowest way. What is added can squeeze the spectators into the rest of a small cell, which can cost more than on a wide face at this coverage. Only a metal atom that is added, bare or in a complex, may bond to spectators, and not if one of its ligands is their like. Any other bond to one counts as another species, and so as another step. Whether such a layer would form, or last at a process's temperature, isn't tested here.", "the_layer_alone_in_rev-vdW-DF2": {"copies_by_their_bonds": {"N to 1 Co; N to 1 Si": 3, "N to 1 Co and 1 Si; N to 1 Si": 1}}, "known_errors": ["Against 9 binding energies of H, O and small molecules on Ru, Rh and Ir, derived from measurements, the mean absolute error was 0.33 eV (29% of the mean size) in rev-vdW-DF2, 0.49 (43%) in r²SCAN+rVV10, 0.33 (29%) in optB88-vdW and 0.29 (25%) in RPBE. In rev-vdW-DF2, all of them were too strong. RPBE's error is mostly that of NH₃ and two alkanes, which it binds too weakly or not at all. In rev-vdW-DF2, 7 differences between them of over 0.2 eV (0.61 on average) were 25% off, and 100% had the right sign. So rev-vdW-DF2 missed our pass mark (0.2 eV and 25%, with differences under 50% off and 85% right in sign). Trends between faces are barely tested. No measured case had a halogen, a precursor or a large ligand, or was on Mo or a compound.", "That check is of clean faces. Among spectators only two values were checked, water's binding among O on Ru and CO's barrier to burning among O on Rh (with 0.44 of a layer, against the measured 0.5), and the mean absolute error was 0.18 eV (20% of the mean size) in rev-vdW-DF2, 0.33 (37%) in r²SCAN+rVV10, 0.18 (21%) in optB88-vdW and 0.27 (30%) in RPBE. These are too few for a pass.", "A lower arrangement may exist. A fragment that is no step's reactant has seldom had such a start.", "Of 161 random states and tops on covered faces, a search twice as long from another seed found one lower by over 0.1 eV for 29 (18%), by 1.12 eV at most, and only a higher one for 25. It found one for 1 of the 2 that had none.", "In 14 random cases with no spin in the narrower cells, VASP's r²SCAN+rVV10 gave the saddles' heights over their two ends within 0.008 eV of this program's on average (1.0% of their mean size), and 0.04 eV at worst."], "search": "The learned potential PET-MAD relaxed 68 starts, and then 32 changes to the lowest. Another learned potential relaxed the lowest again. DFT relaxed 4 of the proposed structures.", "reaction": "I(g) → I*", "its_energy_eV": {"covered": {"rev-vdW-DF2": -2.81, "r²SCAN+rVV10": -2.84, "optB88-vdW": -2.87, "RPBE": -1.9, "range": "0.97 eV, 37% of their mean size (0.06 eV without RPBE)", "signs": "agree"}, "clean": {"rev-vdW-DF2": -2.52, "r²SCAN+rVV10": -2.64, "optB88-vdW": -2.46, "RPBE": -1.97}}, "rise_from_the_clean_face_eV": {"rev-vdW-DF2": -0.29, "r²SCAN+rVV10": -0.21, "optB88-vdW": -0.41, "RPBE": 0.07, "range": "0.48 eV, 196% of their mean size (0.20 eV without RPBE)", "signs": "differ, but only by RPBE's"}, "in_rev-vdW-DF2": {"bonded": "I to 1 Si", "bonded_on_the_clean_face": "I to 1 Co and 1 Si", "bonds_to_the_slab_Å": {"I1–Si(s)": [2.73]}, "bader_charge_e": -0.51, "work_function_eV": {"the_layer_alone": 2.4, "with_it": 2.83}, "wavenumbers_cm-1": "41 59 77", "to_the_nearest_spectators_Å": ["I1–H(l) 3.08", "I1–C(l) 3.47", "I1–H(l) 3.71"], "structure_Å": "I1 0.00 0.00 2.63; Si(s) -0.39 -0.15 -0.07; H(l) -1.60 -2.60 3.07; C(l) -2.16 2.71 2.41; H(l) 3.57 0.93 2.96"}, "notes": ["Some of the clean face's values are from a cell of another width."], "run_times": ["a search for a fragment's layers with the learned potential PET-MAD (249 atoms): 7,604 s on 16 vCPUs (AMD EPYC).", "anneals by molecular dynamics, and relaxations with a learned potential, and not DFT (204 atoms): 134 s on one shared H100.", "relaxations with a learned potential, and not DFT, 2 runs (204 to 205 atoms): 2 s each on one shared H100.", "rev-vdW-DF2 relaxation of a slab in our DFT code, 9 runs (204 to 205 atoms): 255 to 642 s each on 16 vCPUs (AMD EPYC, Intel Xeon).", "rev-vdW-DF2 single point on a slab in our DFT code, with a search for lower electronic states, 4 runs (204 to 205 atoms): 432 to 717 s each on 32 vCPUs (AMD EPYC, Intel Xeon).", "a search for a fragment's poses with the learned potential PET-MAD (145 atoms): 114 s on 16 vCPUs (Intel Xeon).", "a search for a fragment's poses among spectators with the learned potential PET-MAD (205 atoms): 1,134 s on 16 vCPUs (AMD EPYC).", "r²SCAN+rVV10 single point on a slab in our DFT code, with a search for lower electronic states, 3 runs (204 to 205 atoms): 180 to 314 s each on 32 vCPUs (AMD EPYC, Intel Xeon).", "optB88-vdW single point on a slab in our DFT code, with a search for lower electronic states, 3 runs (204 to 205 atoms): 62 to 140 s each on 32 vCPUs (AMD EPYC, Intel Xeon).", "RPBE single point on a slab in our DFT code, with a search for lower electronic states, 3 runs (204 to 205 atoms): 44 to 117 s each on 32 vCPUs (AMD EPYC, Intel Xeon).", "rev-vdW-DF2 single point on a slab in our DFT code, with a search for lower electronic states, 2 runs (204 atoms): 87 to 98 s each on 16 vCPUs (Intel Xeon).", "rev-vdW-DF2 force constants of an adsorbate by finite differences in our DFT code (205 atoms): 397 s on 16 vCPUs (Intel Xeon)."]}